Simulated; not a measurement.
{"material": "Hf0.5Zr0.5O2 with La on 12.5% of the cation sites and W on 6.25% of the cation sites, stress-free", "wanted": "its permittivity, stiffness and piezoelectric constants", "series": ["Hf0.5Zr0.5O2 with 4 X on cation sites and 2 W on cation sites, in a cell of 32 formula units, stress-free: the element X changes", "Hf0.5Zr0.5O2 with 2n La on cation sites and n W on cation sites, in a cell of 32 formula units, stress-free: the number n changes", "Fluorite oxides with 4 La on cation sites and 2 W on cation sites, in a cell of 32 formula units, stress-free: the host changes"], "method": "Plane-wave PAW DFT in our DFT code, at 0 K, in a neutral periodic cell of 32 formula units, Hf13Zr13La4W2O64, with a smooth cutoff centred at 570 eV (510 in HSE06). Structures were searched with the learned potential PET-MAD, and relaxed on the forces of r²SCAN+rVV10. The cations are in one fixed quasi-random arrangement. The search for the tetragonal phase leans against forms in which Hf and Zr lose their eighth bond, so such a form can lie lower. The cell's edges are relaxed and its angles held, but for the monoclinic one. Values in r²SCAN, PBEsol, LDA and HSE06 are each relaxed again in that functional, on its own lattice. Gaps are between the last filled and the first empty level on four k-points that include Γ, after a search for lower electronic states. Optical permittivities and Born charges are by perturbation theory, on k-points that our DFT code refines. The ions' harmonic response, the stiffness and the Berry phases are by finite differences on the k-point (¼, ¼, ¼), and in HSE06 on those four points.", "definitions": "Permittivities are relative and at fixed strain, stiffnesses are at fixed field, and piezoelectric constants are the proper ones. All are those of one domain, with no part from moving walls, hopping defects or a change of phase. Axes 1, 2 and 3 are x, y and z, which lie along or near each cell's a, b and c. In the polar phase a is the long axis, and c points along the polarisation as counted from the fluorite structure. The tetragonal phase has a cell like the fluorite's, and its fourfold axis is that of its largest shift, which is usually a. d33f is along c, with the plane across it clamped. A mean is a third of the trace. The effective polar frequency is that at which one vibration with all the Born charges' strength would give the ions' part of the permittivity. The shifts are means along axis 3, for a field or a strain along it, and linearity is tested only there. Coordinations are Hoppe's effective ones.", "known_errors": ["Mean errors of r²SCAN+rVV10 against measurements at room temperature, with marks that were set beforehand: monoclinic and polar fluorites' static permittivity, 17% on 4 values (mark 25%); bulk yttria-stabilised zirconia's static permittivity, 21% on 4 values (mark 20%) and 44% on 1 change with doping, which misses; doped tetragonal and cubic films' static permittivity, 41% on 6 values (mark 25%), which misses; yttria-stabilised zirconia's optical permittivity, 9% on 1 value (mark 10%).", "For HfO2 and its alloys alone, the sizes were off by these amounts: static permittivity −31 to +145% (8 values).", "For ZrO2 and its alloys alone, the sizes were off by these amounts: static permittivity −11 to +27% (6 values); optical permittivity +9% (1 value).", "Laboratories differ by up to about half on these permittivities. Stiffnesses, piezoelectric constants, strained films and uncompensated vacancies weren't checked against measurements.", "Against denser k-meshes, in one or two doped cells, the semilocal permittivities, stiffnesses and e33 moved by 0.2% at most, and the shears' e by under 2%, but the one k-point splits tetragonal HfO2's two equal principal values by up to 6%.", "In 16 polar cells VASP, along our DFT code's patterns of shifts, differed on average by 2.9% in the ions' part of ε33, 3.7% in e33 and 0.6% in C33.", "In 3 doped hafnias, the standard deviation between two or three quasi-random arrangements was 0 to 2% in the monoclinic phase's mean static permittivity, 1 to 5% in the polar one's, 18 to 39% in the tetragonal one's and 7 to 43% in e33.", "In 5 doped zirconias, the standard deviation between two or three quasi-random arrangements was 0 to 1% in the monoclinic phase's mean static permittivity, 1 to 10% in the polar one's, 2 to 7% in the tetragonal one's and 3 to 32% in e33."], "doubts": ["Some of these results are doubtful; see the notes after them."], "phases": {"polar orthorhombic (Pca2₁)": {"mean_static_permittivity": {"r²SCAN+rVV10": 28.1, "r²SCAN": 30.3, "PBEsol": 29.5, "LDA": 29.3, "HSE06": 29.2}, "static_permittivity_11_22_33": {"r²SCAN+rVV10": [22.0, 32.1, 30.2], "r²SCAN": [22.3, 36.9, 31.8], "PBEsol": [23.4, 34.2, 30.9], "LDA": [22.3, 33.6, 32.2], "HSE06": [21.5, 34.5, 31.6]}, "mean_optical_permittivity": {"r²SCAN+rVV10": 4.94, "r²SCAN": 4.89, "PBEsol": 5.39, "LDA": 5.42, "HSE06": 4.54}, "e33_C_per_m2": {"r²SCAN+rVV10": -1.96, "r²SCAN": -1.93, "PBEsol": -1.75, "LDA": -1.84, "HSE06": -1.83}, "e31_C_per_m2": {"r²SCAN+rVV10": -2.16, "r²SCAN": -2.97, "PBEsol": -1.96, "LDA": -0.9, "HSE06": -3.18}, "e32_C_per_m2": {"r²SCAN+rVV10": -1.27, "r²SCAN": -1.39, "PBEsol": -1.19, "LDA": -0.72, "HSE06": -1.43}, "e15_C_per_m2": {"r²SCAN+rVV10": -0.24, "r²SCAN": -0.31, "PBEsol": -0.23, "LDA": -0.06, "HSE06": -0.35}, "e24_C_per_m2": {"r²SCAN+rVV10": 0.58, "r²SCAN": 0.28, "PBEsol": 0.58, "LDA": 1.15, "HSE06": 0.36}, "d33_pm_per_V": {"r²SCAN+rVV10": -4.9, "r²SCAN": -5.4, "PBEsol": -4.2, "LDA": -6.6, "HSE06": -3.9}, "d31_pm_per_V": {"r²SCAN+rVV10": -6.6, "r²SCAN": -16.9, "PBEsol": -5.8, "LDA": 0.4, "HSE06": -17.4}, "d32_pm_per_V": {"r²SCAN+rVV10": 0.9, "r²SCAN": 2.6, "PBEsol": 0.5, "LDA": 1.8, "HSE06": 1.9}, "d15_pm_per_V": {"r²SCAN+rVV10": -3.9, "r²SCAN": -8.1, "PBEsol": -3.7, "LDA": 0.2, "HSE06": -8.4}, "d24_pm_per_V": {"r²SCAN+rVV10": 7.9, "r²SCAN": 0.9, "PBEsol": 8.5, "LDA": 20.3, "HSE06": 4.2}, "d33f_pm_per_V": {"r²SCAN+rVV10": -6.28, "r²SCAN": -6.82, "PBEsol": -5.65, "LDA": -5.74, "HSE06": -5.86}, "C11_C22_C33_GPa": {"r²SCAN+rVV10": [276, 336, 335], "r²SCAN": [195, 332, 312], "PBEsol": [272, 325, 328], "LDA": [307, 341, 350], "HSE06": [182, 337, 324]}, "C23_C13_C12_GPa": {"r²SCAN+rVV10": [129, 92, 119], "r²SCAN": [118, 51, 95], "PBEsol": [127, 95, 117], "LDA": [139, 119, 127], "HSE06": [115, 49, 87]}, "C44_C55_C66_GPa": {"r²SCAN+rVV10": [71, 60, 94], "r²SCAN": [66, 45, 89], "PBEsol": [68, 57, 88], "LDA": [67, 64, 98], "HSE06": [71, 42, 88]}, "Hill_bulk_and_shear_moduli_GPa": {"r²SCAN+rVV10": [179, 83], "r²SCAN": [140, 73], "PBEsol": [177, 79], "LDA": [194, 83], "HSE06": [140, 74]}, "gap_eV": {"r²SCAN+rVV10": 2.87, "r²SCAN": 2.9, "PBEsol": 2.5, "LDA": 2.44, "HSE06": 4.07}, "lattice_constants_A": {"r²SCAN+rVV10": [5.333, 5.122, 5.142], "r²SCAN": [5.373, 5.128, 5.165], "PBEsol": [5.32, 5.114, 5.135], "LDA": [5.263, 5.073, 5.095], "HSE06": [5.376, 5.118, 5.159]}, "what_explains_them_in_r²SCAN+rVV10": {"volume_per_cation_site_A3": 35.11, "density_g_per_cm3": 8.059, "by_element": {"La": {"coordination": 6.8, "bond_A": 2.385, "bader_charge_e": 2.16, "mean_born_charge_e": 4.35, "shift_against_O_pm_per_MV_per_cm": 1.52, "shift_against_O_pm_per_percent_of_strain": -2.64}, "Hf": {"coordination": 6.5, "bond_A": 2.131, "bader_charge_e": 2.73, "mean_born_charge_e": 5.29, "shift_against_O_pm_per_MV_per_cm": 1.0, "shift_against_O_pm_per_percent_of_strain": -1.22}, "Zr": {"coordination": 6.4, "bond_A": 2.143, "bader_charge_e": 2.68, "mean_born_charge_e": 5.34, "shift_against_O_pm_per_MV_per_cm": 1.15, "shift_against_O_pm_per_percent_of_strain": -1.12}, "W": {"coordination": 5.2, "bond_A": 1.907, "bader_charge_e": 3.1, "mean_born_charge_e": 6.47, "shift_against_O_pm_per_MV_per_cm": 0.94, "shift_against_O_pm_per_percent_of_strain": -1.58}, "O": {"coordination": 3.1, "bond_A": 2.123, "bader_charge_e": -1.33, "mean_born_charge_e": -2.63}}, "largest_shear_stress_that_the_held_shape_leaves_GPa": 0.9, "anions'_mean_polar_shift_A": 0.252, "effective_polar_frequency_per_cm": 267, "ions'_part_of_the_permittivity_33": {"linear": 25.3, "between fields of ±1 MV/cm": 25.4}, "with_the_ions_clamped": {"e33_C_per_m2": 0.58, "C33_GPa": 418}, "ions'_part_of_e33_C_per_m2": {"linear": -2.54, "between strains of ±0.5%": -2.56}}}, "tetragonal (P4₂/nmc)": {"mean_static_permittivity": {"r²SCAN+rVV10": 33.0, "r²SCAN": 32.1, "PBEsol": 36.0, "LDA": 38.3}, "static_permittivity's_principal_values": {"r²SCAN+rVV10": [22.1, 33.9, 43.0], "r²SCAN": [22.4, 34.9, 38.9], "PBEsol": [23.7, 35.8, 48.5], "LDA": [22.8, 34.8, 57.2]}, "mean_optical_permittivity": {"r²SCAN+rVV10": 4.88, "r²SCAN": 4.84, "PBEsol": 5.32, "LDA": 5.38}, "Hill_bulk_and_shear_moduli_GPa": {"r²SCAN+rVV10": [143, 58]}, "gap_eV": {"r²SCAN+rVV10": 3.33, "r²SCAN": 3.4, "PBEsol": 2.98, "LDA": 2.86}, "lattice_constants_A": {"r²SCAN+rVV10": [5.351, 5.2, 5.098], "r²SCAN": [5.391, 5.22, 5.105], "PBEsol": [5.333, 5.192, 5.094], "LDA": [5.251, 5.139, 5.064]}, "share_of_Hf_and_Zr_with_eight_bonds_of_those_that_vacancies_allow": {"r²SCAN+rVV10": 0.27, "r²SCAN": 0.27, "PBEsol": 0.27, "LDA": 0.35}, "no_value": {"HSE06": "It distorted past our own limits for counting it as that phase. It ended 0.37 Å rms from the pure tetragonal phase, with 4 atoms over 0.7 Å from its sites, and 32% of the way to the polar phase."}, "what_explains_them_in_r²SCAN+rVV10": {"volume_per_cation_site_A3": 35.46, "density_g_per_cm3": 7.98, "by_element": {"La": {"coordination": 7.6, "bond_A": 2.431, "bader_charge_e": 2.16, "mean_born_charge_e": 4.28, "shift_against_O_pm_per_MV_per_cm": 1.18}, "Hf": {"coordination": 6.0, "bond_A": 2.102, "bader_charge_e": 2.72, "mean_born_charge_e": 5.32, "shift_against_O_pm_per_MV_per_cm": 1.25}, "Zr": {"coordination": 6.6, "bond_A": 2.157, "bader_charge_e": 2.69, "mean_born_charge_e": 5.36, "shift_against_O_pm_per_MV_per_cm": 1.33}, "W": {"coordination": 5.5, "bond_A": 1.897, "bader_charge_e": 3.15, "mean_born_charge_e": 7.04, "shift_against_O_pm_per_MV_per_cm": 0.73}, "O": {"coordination": 3.0, "bond_A": 2.118, "bader_charge_e": -1.33, "mean_born_charge_e": -2.66}}, "largest_shear_stress_that_the_held_shape_leaves_GPa": 1.6, "anions'_mean_tetragonal_shift_along_a_b_c_A": [0.33, 0.03, 0.04], "effective_polar_frequency_per_cm": 244, "ions'_part_of_the_permittivity_33": {"linear": 29.9, "between fields of ±1 MV/cm": 30.0}}}, "monoclinic (P2₁/c)": {"mean_static_permittivity": {"r²SCAN+rVV10": 32.9, "r²SCAN": 29.7, "PBEsol": 27.7, "LDA": 25.5, "HSE06": 26.1}, "static_permittivity's_principal_values": {"r²SCAN+rVV10": [19.0, 29.5, 50.3], "r²SCAN": [19.0, 30.6, 39.4], "PBEsol": [19.8, 29.0, 34.3], "LDA": [19.2, 26.7, 30.7], "HSE06": [18.5, 28.6, 31.1]}, "mean_optical_permittivity": {"r²SCAN+rVV10": 4.77, "r²SCAN": 4.73, "PBEsol": 5.19, "LDA": 5.22, "HSE06": 4.4}, "Hill_bulk_and_shear_moduli_GPa": {"r²SCAN+rVV10": [160, 63]}, "gap_eV": {"r²SCAN+rVV10": 3.06, "r²SCAN": 3.16, "PBEsol": 2.78, "LDA": 2.66, "HSE06": 4.35}, "lattice_constants_A": {"r²SCAN+rVV10": [5.466, 5.211, 5.142], "r²SCAN": [5.495, 5.227, 5.162], "PBEsol": [5.443, 5.205, 5.162], "LDA": [5.379, 5.163, 5.121], "HSE06": [5.494, 5.224, 5.156]}, "what_explains_them_in_r²SCAN+rVV10": {"angles_deg": [90.0, 90.0, 96.2], "volume_per_cation_site_A3": 36.4, "density_g_per_cm3": 7.774, "by_element": {"La": {"coordination": 6.8, "bond_A": 2.399, "bader_charge_e": 2.16, "mean_born_charge_e": 4.3, "shift_against_O_pm_per_MV_per_cm": 1.65}, "Hf": {"coordination": 6.1, "bond_A": 2.106, "bader_charge_e": 2.72, "mean_born_charge_e": 5.29, "shift_against_O_pm_per_MV_per_cm": 1.41}, "Zr": {"coordination": 6.1, "bond_A": 2.129, "bader_charge_e": 2.69, "mean_born_charge_e": 5.33, "shift_against_O_pm_per_MV_per_cm": 1.35}, "W": {"coordination": 5.7, "bond_A": 1.911, "bader_charge_e": 3.17, "mean_born_charge_e": 7.26, "shift_against_O_pm_per_MV_per_cm": 1.29}, "O": {"coordination": 2.9, "bond_A": 2.106, "bader_charge_e": -1.33, "mean_born_charge_e": -2.65}}, "largest_shear_stress_that_the_held_shape_leaves_GPa": 1.4, "effective_polar_frequency_per_cm": 243, "ions'_part_of_the_permittivity_33": {"linear": 25.7, "between fields of ±1 MV/cm": 32.3}}}}, "changes": {"from": "Hf0.5Zr0.5O2, stress-free", "the polar phase's mean static permittivity": {"r²SCAN+rVV10": 5.2, "r²SCAN": 6.7, "PBEsol": 5.3, "LDA": 6.6, "HSE06": 6.5, "methods_agree_on_the_sign": "yes"}, "the polar phase's e33, in C/m²": {"r²SCAN+rVV10": -0.44, "r²SCAN": -0.56, "PBEsol": -0.31, "LDA": -0.23, "HSE06": -0.48, "methods_agree_on_the_sign": "yes"}, "the polar phase's d33 with its plane clamped, in pm/V": {"r²SCAN+rVV10": -2.4, "r²SCAN": -3.34, "PBEsol": -1.83, "LDA": -1.58, "HSE06": -2.54, "methods_agree_on_the_sign": "yes"}, "the tetragonal phase's mean static permittivity": {"r²SCAN+rVV10": -27.2, "r²SCAN": -45.2, "PBEsol": -27.4, "LDA": -7.9, "methods_agree_on_the_sign": "yes"}, "the monoclinic phase's mean static permittivity": {"r²SCAN+rVV10": 14.4, "r²SCAN": 10.9, "PBEsol": 8.3, "LDA": 7.0, "HSE06": 8.0, "methods_agree_on_the_sign": "yes"}}, "r²SCAN+rVV10_structure_of_the_polar_phase": {"cell_A": [[10.666, 0.0, 0.0], [0.0, 10.243, 0.0], [0.0, 0.0, 10.284]], "fractional_positions": {"La": "0.9894 0.0001 0.0055; 0.4977 0.5008 0.4889; 0.5063 0.2465 0.2454; 0.2593 0.4982 0.7482", "Hf": "0.9872 0.9894 0.4974; 0.0100 0.7539 0.2520; 0.9852 0.4827 0.5006; 0.0207 0.2541 0.7425; 0.7388 0.7602 0.5008; 0.7395 0.2542 0.5019; 0.5136 0.7607 0.2454; 0.4868 0.4935 0.0062; 0.5131 0.2569 0.7548; 0.2648 0.9821 0.2578; 0.2291 0.7594 0.0004; 0.2230 0.7519 0.4906; 0.2356 0.2654 0.0032", "Zr": "0.0141 0.7578 0.7486; 0.9862 0.4947 0.0019; 0.0189 0.2569 0.2539; 0.7723 0.9989 0.7439; 0.7642 0.9882 0.2554; 0.7383 0.7565 0.0091; 0.7685 0.4855 0.2538; 0.7297 0.2583 0.9971; 0.4743 0.9929 0.9986; 0.4923 0.9973 0.5018; 0.2602 0.9945 0.7489; 0.2603 0.4937 0.2458; 0.2398 0.2525 0.5000", "W": "0.7667 0.4903 0.7543; 0.5143 0.7717 0.7456", "O": "0.8543 0.8501 0.8667; 0.8880 0.8557 0.6194; 0.8637 0.8544 0.3786; 0.8721 0.8436 0.1340; 0.9269 0.5785 0.8101; 0.8078 0.5847 0.5888; 0.9232 0.5937 0.3355; 0.8197 0.5924 0.0745; 0.8479 0.3690 0.8696; 0.8876 0.3578 0.6301; 0.8725 0.3497 0.3797; 0.8889 0.3609 0.1252; 0.9227 0.1056 0.8135; 0.8262 0.0901 0.5706; 0.9379 0.0862 0.3226; 0.8048 0.1071 0.0931; 0.6029 0.8701 0.8691; 0.6405 0.8993 0.6279; 0.6145 0.8770 0.3812; 0.6305 0.8992 0.1234; 0.6976 0.6353 0.8238; 0.5782 0.6796 0.6070; 0.6719 0.6443 0.3429; 0.5741 0.6609 0.0741; 0.6155 0.4054 0.8669; 0.6564 0.3890 0.6398; 0.6429 0.3809 0.3724; 0.6367 0.4002 0.1150; 0.6809 0.1565 0.8170; 0.5700 0.1633 0.5745; 0.6843 0.1325 0.3500; 0.5652 0.1603 0.0387; 0.3592 0.8584 0.8763; 0.4018 0.8598 0.6413; 0.3602 0.8409 0.3815; 0.3841 0.8574 0.1281; 0.4552 0.6277 0.8249; 0.3246 0.6145 0.5666; 0.4261 0.5935 0.2860; 0.3193 0.5961 0.0482; 0.3816 0.3542 0.8808; 0.3860 0.3355 0.6240; 0.3477 0.3638 0.3728; 0.3727 0.3703 0.1170; 0.4304 0.0874 0.8179; 0.3199 0.0792 0.5689; 0.4304 0.0609 0.3290; 0.3227 0.0969 0.0831; 0.1203 0.8915 0.8633; 0.1383 0.8819 0.6211; 0.1091 0.8894 0.3733; 0.1422 0.8801 0.1352; 0.1533 0.6583 0.8477; 0.0666 0.6446 0.5806; 0.1700 0.6533 0.3255; 0.0623 0.6578 0.0826; 0.1002 0.3757 0.8811; 0.1272 0.3784 0.6135; 0.1107 0.3924 0.3723; 0.1341 0.4059 0.1208; 0.1833 0.1555 0.8306; 0.0762 0.1421 0.5823; 0.1857 0.1501 0.3296; 0.0852 0.1751 0.0889"}}, "notes_on_the_results": {"doubts": ["In every method the tetragonal cell has distorted with the cell's own period, and only 27 to 35% of the Hf and Zr that could have eight bonds keep them. That can halve its permittivity.", "In every method the monoclinic cell lies 34 to 41% of the way from the pure phase to the tetragonal phase, so its permittivity can be far from an undistorted one's.", "The monoclinic phase's ions don't respond linearly to fields of ±1 MV/cm in r²SCAN+rVV10, so its linear values may hold only for much smaller ones."]}, "run_times": ["one phase's search with PET-MAD, and its r²SCAN+rVV10 relaxations in our DFT code, 6 runs (96 atoms): 195 to 668 s each on 8 vCPUs (AMD EPYC, Intel Xeon).", "r²SCAN+rVV10 relaxations and responses to fields and strains, for 3 phases, in our DFT code (96 atoms): 10,570 s on 16 vCPUs (Intel Xeon).", "the phases relaxed again in r²SCAN, in our DFT code, with steps from PET-MAD (96 atoms): 277 s on 8 vCPUs (Intel Xeon).", "r²SCAN relaxations and responses to fields and strains, for 3 phases, in our DFT code (96 atoms): 3,774 s on 16 vCPUs (Intel Xeon).", "the phases relaxed again in PBEsol, in our DFT code, with steps from PET-MAD (96 atoms): 271 s on 8 vCPUs (Intel Xeon).", "PBEsol relaxations and responses to fields and strains, for 3 phases, in our DFT code (96 atoms): 2,643 s on 16 vCPUs (Intel Xeon).", "the phases relaxed again in LDA, in our DFT code, with steps from PET-MAD (96 atoms): 205 s on 8 vCPUs (Intel Xeon).", "LDA relaxations and responses to fields and strains, for 3 phases, in our DFT code (96 atoms): 1,602 s on 16 vCPUs (Intel Xeon).", "HSE06 relaxations and responses to fields and strains, for 3 phases, in our DFT code (96 atoms): 19,577 s on 16 vCPUs (AMD EPYC)."]}